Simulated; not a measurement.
{"formula": "Ca(BH4)2", "space_group": "Fddd", "property": "large polarons", "method": {"name": "r²SCAN, by Fröhlich's model and Feynman's solution of it, from the band masses, the Born charges and the vibrations at Γ", "program": "dft", "known_error": "In our tests on six simple semiconductors and halides, the electrons' coupling lay within 20% of the value that follows from measurements in five (listed by Devreese, arXiv:cond-mat/0004497) and was half of it in CuCl (whose measured phonon we took from memory), and holes, edges of d or f bands and compounds of Pb, Bi or Po weren't tested."}, "notes": ["Masses are in electron masses, at the polar phonons' energy from each band edge, and α is the Fröhlich coupling. The model leaves out short-range forces, which can trap a carrier whatever its α.", "Here k is in the reciprocal vectors of the cell that is given.", "The remaining notes are on the crystal's structure and ground state.", "The gap in r²SCAN is typically 20 to 30% too narrow, by our tests."], "caution": "Some of these results are doubtful; see the notes after them.", "structure": {"origin_choice": 2, "cell": {"a": 7.356, "b": 8.741, "c": 12.969}, "sites": [["Ca", "8a", 0.125, 0.125, 0.125], ["B", "16g", 0.125, 0.125, 0.3487], ["H", "32h", 0.0118, 0.3779, 0.5449], ["H", "32h", 0.1109, 0.0125, 0.4031]], "relaxed_in": "r²SCAN", "starting_structure": "a calculated one from the Materials Project"}, "values": {"electron_frohlich_coupling": null, "electron_polaron_binding_meV": null, "electron_polaron_mass_m_e": null, "hole_frohlich_coupling": null, "hole_polaron_binding_meV": null, "hole_polaron_mass_m_e": null, "mean_longitudinal_polar_phonon_meV": null}, "ground_state": {"method": "r²SCAN", "program": "dft", "energy_above_hull_meV_per_atom": 0, "magnetic_order": "none"}, "notes_on_the_results": {"notes": ["A vibration at Γ is too near zero to tell whether the crystal would distort. It lies at 44i cm⁻¹, and its kinetic energy is 48% H and 47% B.", "ε∞ is 2.64. What follows is for the undistorted crystal, and leaves out any vibration that stays imaginary with the long wave's own field. By the others, 1/ε∞ − 1/ε₀, as a mean over directions, is 0.197. The longitudinal polar modes that screen most lie between 29 and 138 meV. One mean stands for them only roughly. Of all this, only ε∞ counts as a value.", "Electrons, at Γ: the conductivity mass is 0.66, and α uses ⟨√m⟩² = 0.68. Summed over the polar modes, α is 2.95, and with a mean phonon of 46 meV the length √(ħ/2mω) is 11.1 Å. The polaron is bound by 140 meV, and its mass is 1.3. None of these numbers for the electrons counts as a value, since the crystal may distort.", "Holes, at Γ: the conductivity mass is 1.1, and α uses ⟨√m⟩² = 1.1. Summed over the polar modes, α is 3.80, and with a mean phonon of 45 meV the length √(ħ/2mω) is 8.8 Å. The polaron is bound by 181 meV, and its mass is 2.6. None of these numbers for the holes counts as a value, since the crystal may distort, and since in r²SCAN another valley at a point near k = (0.95, 0, 0), or a flat stretch of the band, lies within 0.05 eV of their edge, and the model leaves that out."]}, "run_times": {"this_property": ["r²SCAN DFPT Γ-point phonons, permittivity and Born charges with their ground state (22 atoms, 45 k-points, further k-points of its own for the field's response): 36 s on 16 vCPUs (Intel Xeon).", "r²SCAN single point with band energies (22 atoms, 45 k-points, bands at 56 k-points): 5 s on 16 vCPUs (AMD EPYC).", "r²SCAN single point with band energies, 3 runs (22 atoms, 45 k-points): from 8 s (bands at 4 k-points) to 9 s (bands at 10 k-points) on 4 vCPUs (Intel Xeon), summing to 25 s.", "Together these used 13 vCPU-minutes."]}}